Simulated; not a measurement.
{"formula": "CdGeN2", "space_group": "Pna2_1", "property": "point defect", "of": {"defect": "Ge on Cd's site"}, "method": {"name": "HSE06 supercell at one k-point, with the atoms held where r²SCAN left them after a search in PBEsol, and corrected for its size", "program": "VASP 6.6.1, with our DFT code for the band gap and the permittivities, and pydefect 0.10.1 for the correction", "known_error": "This sort of defect wasn't checked systematically, but donors' levels deeper than 0.1 eV were 0.3 eV from measured ones on average, and anion vacancies' 0.5 eV."}, "notes": ["Charges from +2 to 0 were calculated, in a supercell of 64 atoms whose images lie 10.4 Å apart. There, at one mean-value k-point, away from Γ, VASP relaxed eleven defect structures with PBEsol, and then, with r²SCAN, the best at each charge that the defect held. A relaxation stops, often at its first step in the second functional, once it is predicted to gain under 4 meV more in the first or 8 meV in the second, and that gain is counted. One that runs out of steps may have up to 50 meV left. The size correction (after Kumagai and Oba) uses a static permittivity of 10.8 to 11.9 by axis.", "Only the nearest neighbours are listed, so longer bonds may be left out.", "A shallow level's depth isn't the hybrid's own, since the model takes its mass and permittivity from the study in r²SCAN.", "The remaining notes are on the crystal's structure and ground state.", "The gap in r²SCAN is typically 20 to 30% too narrow, by our tests."], "caution": "Some of these results are doubtful; see the notes after them.", "values": {"host_band_gap_eV": 2.27, "stable_charges": [2, 1, 0], "further_charges_may_be_stable": true, "transition_levels": [{"charges": "+2/+1", "above_valence_band_eV": 2.2, "below_conduction_band_eV": 0.07, "kind": "shallow donor"}, {"charges": "+1/0", "above_valence_band_eV": 2.25, "below_conduction_band_eV": 0.02, "kind": "shallow donor"}]}, "structure": {"cell": {"a": 5.613, "b": 6.891, "c": 5.425}, "sites": [["Cd", "4a", 0.0789, 0.1236, 0], ["Ge", "4a", 0.0662, 0.6254, 0.0033], ["N", "4a", 0.0475, 0.5928, 0.3435], ["N", "4a", 0.1143, 0.1576, 0.4151]], "relaxed_in": "r²SCAN", "starting_structure": "a calculated one from the Materials Project"}, "ground_state": {"method": "r²SCAN", "program": "our DFT code", "energy_above_hull_meV_per_atom": 0, "magnetic_order": "none"}, "notes_on_the_results": {"notes": ["VASP then ran HSE06 on three of the defect's structures and on the perfect cell, with the atoms held. Those are the states that were stable in r²SCAN or might become so, and the hybrid hasn't tested any other charge. The valence-band top is the perfect cell's highest level, moved by r²SCAN's step from its k-point to the true top, and the gap of 2.3 eV is HSE06's by our DFT code.", "As the Fermi level rises through the gap, the defect's charge goes from +2 to +1, then 0. (+2/+1) is shallow: no deeper state of its electron was found, and a hydrogen-like model with a calculated band mass of 0.17 free-electron masses binds it by roughly 0.07 eV. (+1/0) is shallow: no deeper state of its electron was found, and a hydrogen-like model with a calculated band mass of 0.17 free-electron masses binds it by roughly 0.018 eV. No negative state was found to be stable in the gap.", "Counting from the valence-band top, the study from r²SCAN's energies, in the same gap, has (+2/+1) shallow, about 0.07 eV from the conduction-band bottom by a hydrogen-like model; (+1/0) shallow, about 0.018 eV from the conduction-band bottom by a hydrogen-like model.", "At a charge of +2, it has 4 N at 1.93 to 1.98 Å, where Cd had 4 N at 2.25 to 2.27 Å.", "No run was made at a negative charge, since the search stops where PBEsol shows no level of the defect's own for more electrons, so such a state isn't ruled out."]}, "run_times": {"this_property": ["Our DFT code, r²SCAN single point (16 atoms, 48 k-points): 8 s on 4 vCPUs (Intel Xeon 6975P-C).", "Our DFT code, HSE06 single point with band energies (16 atoms, 90 k-points, bands at 1 k-point): 1.9 min on 16 vCPUs (AMD EPYC).", "Our DFT code, r²SCAN single point with band energies (16 atoms, 108 k-points, bands at 4 k-points): 14 s on 4 vCPUs (AMD EPYC 9R45).", "Our DFT code, r²SCAN DFPT Γ-point phonons, permittivity and Born charges with their ground state (16 atoms, 120 k-points, further k-points of its own for the field's response): 9 s on one H100 GPU.", "pydefect, finite-size charge corrections, 13 runs: 2 to 3 s each on 4 vCPUs (AMD EPYC), summing to 31 s.", "Its runs, timed or not, include those on the perfect crystal, and the semilocal search for the defect's structures."]}}